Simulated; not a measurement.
{"formula": "Ba6AgSi2", "space_group": "Immm", "property": "magnetic ground state among collinear orders", "method": {"name": "r²SCAN", "program": "dft", "known_error": "On metals with no moment on V to Ni or in an f shell in our tests, it told rightly whether a magnet has a net moment or is an antiferromagnet in 4 of 7, gave moments to 7 of 18 that have no magnetic order, and made weak magnets' moments several times too large. Its competing phases and elements may have used any of our builds. Put on one zero, their energies agreed within 0.13 meV per atom in nine of ten, but about one magnetic run in fifty ended in another state."}, "notes": ["The moments are spins alone, and a site's is that within a sphere whose radius is about 0.4 of its atom's shortest bond.", "A label such as Ag2 counts that element's sites, in the structure's order.", "r²SCAN can give a metal moments that are too large, or that the real one lacks, and can choose the wrong order."], "caution": "Some of these results are doubtful; see the notes after them.", "structure": {"cell": {"a": 11.226, "b": 11.553, "c": 11.841}, "sites": [["Ba", "8l", 0, 0.3119, 0.3195], ["Ba", "8m", 0.1961, 0, 0.2176], ["Ba", "8n", 0.1818, 0.2945, 0], ["Ag", "2a", 0, 0, 0], ["Ag", "2c", 0.5, 0.5, 0], ["Si", "4e", 0.3874, 0, 0], ["Si", "4j", 0.5, 0, 0.3969]], "relaxed_in": "r²SCAN", "starting_structure": "a calculated one from the Alexandria database"}, "values": {"magnetic_order": "ferromagnetic", "kind_of_order_is_decided_in_this_method": true, "net_moment_μB_per_formula_unit": 0.18, "magnetisation_T": 0.006, "site_moments_μB": {"Ag2": -0.21}, "spin_polarisation_at_fermi_level_percent": -24, "list_of_orders": [{"order": "parallel spins", "energy_meV_per_magnetic_atom": 0}, {"order": "spins opposed in half of the Ag2–Ag2 pairs at 10.00 Å", "energy_meV_per_magnetic_atom": 34}, {"order": "parallel spins on Ag2 with the smaller Ag2 opposed (0.2 μB on only half of the Ag)", "energy_meV_per_magnetic_atom": 65}, {"order": "no moments", "energy_meV_per_magnetic_atom": 201}]}, "ground_state": {"method": "r²SCAN", "program": "dft", "energy_above_hull_meV_per_atom": 71}, "notes_on_the_results": {"notes": ["By their coarse meshes of k-points, the list's energies can be several meV off.", "The polarisation is averaged over about 0.1 eV, and is negative since it favours the minority spin.", "This is the lowest state found from five collinear starts. The list's distances and energies, per magnetic atom, are from rougher runs with fewer k-points, on the structure relaxed from parallel spins. The atoms that count as magnetic here are half of the Ag."]}}